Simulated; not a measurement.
{"formula": "Na2CoU2(C2O4)6·4H2O", "space_group": "P-1", "property": "band gap", "method": {"name": "HSE06, without phonons or spin–orbit coupling", "program": "dft", "known_error": "We have no test on such magnets, and in our tests on four magnetic dioxides of actinides HSE06 missed the measured gap by 0.3 eV on average."}, "notes": ["Excitations within a partly filled d shell can absorb light far below this gap.", "Spin–orbit coupling, which is left out, splits a partly filled f shell, and may change this gap markedly.", "Coordinates of k are in the reciprocal axes of the conventional cell.", "The remaining notes are on the crystal's structure and ground state.", "The ground state's moments on uranium are the spins alone, without the orbital moments that spin–orbit coupling brings. The real moments on uranium, and their order, may be quite different, or they may vanish.", "r²SCAN+U can choose the wrong magnetic order, or give one to a crystal that really has none."], "caution": "The crystal's structure or ground state is in some doubt; see the notes after the results.", "structure": {"cell": {"a": 6.458, "b": 7.827, "c": 12.785, "alpha": 76.56, "beta": 85.22, "gamma": 68.55}, "sites": [["Na", "2i", 0.2537, 0.8292, 0.2876], ["Co", "1a", 0, 0, 0], ["U", "2i", 0.2644, 0.3327, 0.3029], ["H", "2i", 0.1484, 0.1998, 0.8294], ["H", "2i", 0.2523, 0.989, 0.8186], ["H", "2i", 0.3205, 0.0512, 0.097], ["H", "2i", 0.4188, 0.8456, 0.0754], ["C", "2i", 0.0253, 0.5905, 0.4787], ["C", "2i", 0.1885, 0.7591, 0.7272], ["C", "2i", 0.1963, 0.589, 0.0597], ["C", "2i", 0.282, 0.5528, 0.7197], ["C", "2i", 0.3079, 0.3869, 0.0414], ["C", "2i", 0.4724, 0.9306, 0.4751], ["O", "2i", 0.0188, 0.1629, 0.2709], ["O", "2i", 0.0443, 0.2847, 0.4682], ["O", "2i", 0.1349, 0.5977, 0.3927], ["O", "2i", 0.1346, 0.7237, 0.9814], ["O", "2i", 0.1449, 0.4732, 0.7228], ["O", "2i", 0.1996, 0.071, 0.8702], ["O", "2i", 0.1757, 0.5992, 0.1577], ["O", "2i", 0.2848, 0.9391, 0.099], ["O", "2i", 0.3277, 0.2605, 0.1284], ["O", "2i", 0.3283, 0.8343, 0.7319], ["O", "2i", 0.3683, 0.3593, 0.9513], ["O", "2i", 0.3875, 0.9947, 0.3822], ["O", "2i", 0.4861, 0.2324, 0.4708], ["O", "2i", 0.4892, 0.4806, 0.7114]], "relaxed_in": "r²SCAN+U (U = 2.3 eV on Co and 1 eV on uranium)", "starting_structure": "a measured one from the Crystallography Open Database"}, "values": {"band_gap_eV": 3.25, "gap_type": "direct", "valence_top_at": "zone-boundary point k = (0.5, 0.5, 0.5)", "conduction_bottom_at": "zone-boundary point k = (0.5, 0.5, 0.5)", "least_direct_gap_eV": 3.25, "band_gap_with_spin_orbit_eV": null, "sizes_of_the_largest_moments_within_atomic_spheres_μB": {"Co": 2.66, "U": 1.75}}, "ground_state": {"method": "r²SCAN+U", "program": "dft", "energy_above_hull_meV_per_atom": 46, "band_gap_eV": 1.76, "band_gap_with_spin_orbit_eV": 1.6, "magnetic_order": "ferromagnetic", "kind_of_order_is_decided_in_this_method": false}, "notes_on_the_results": {"notes": ["Both edges belong to the majority spin.", "HSE06 with spin–orbit coupling isn't set up here for magnets. The change that the coupling makes in r²SCAN+U would leave a gap of 3.09 eV, but what it does to this partly filled shell there needn't hold in HSE06.", "The remaining notes are on the crystal's structure and ground state.", "The magnetic order is undecided, since the lowest states are too close to rank with confidence.", "The gap depends on the order: in r²SCAN+U and on the same k-points, another state, with opposed spins and no net moment, has a gap that is 0.09 eV wider.", "The ground state's band edges weren't searched for again with spin–orbit coupling, so its gap with that may be too wide."]}, "run_times": {"this_property": ["HSE06 single point with band energies, 2 runs (53 atoms, 18 k-points, bands at 6 k-points, spin-polarised): 20 to 23 min each on 32 vCPUs (AMD EPYC).", "PBEsol+U single point, 2 runs (53 atoms, 6 k-points, spin-polarised): 42 s to 5.5 min each on 4 vCPUs (AMD EPYC).", "PBEsol+U search for the lowest filling of the orbitals (53 atoms, 6 k-points, spin-polarised, light settings): 7.1 min on 4 vCPUs (AMD EPYC).", "Together these used 24 vCPU-hours."]}}